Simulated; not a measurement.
{"reaction": "HfCl3(NMe2) → HfCl3 + NMe2", "what": "Loss of NMe2 from trichloro(dimethylamido)hafnium as a radical, in the gas", "ligands": {"NMe2": "dimethylamido"}, "about": "Each species is calculated as one uncharged molecule in vacuum, in its lowest form found, whatever its form in a real solid, liquid or vapour. Molecules are chosen to fill series, and some have never been made.", "series": ["Loss of NMe2 from MCl3(NMe2) as a radical, in the gas", "Loss of X from HfCl3X as a radical, in the gas", "Loss of NMe2 from Hf(NMe2)Z3 as a radical, in the gas", "Loss of NMe2 from Hf(NMe2)ₙCl₄₋ₙ as a radical, in the gas"], "method": {"program": "The DFT code, in Gaussian basis sets, with all electrons and scalar relativity (X2C).", "structures": "Shapes, conformers and spins were searched with the learned potential OrbMol-v2. The lowest few of each spin were then relaxed in PBE0-D3(BJ), which also gave the harmonic vibrations. That used x2c-TZVPPall on C and H, and the energies' basis on other atoms.", "energies": "Single points on those structures, each with a search for lower electronic states, in x2c-TZVPPall (quadruple zeta from K on) with added diffuse functions, and with no counterpoise correction. Open shells are unrestricted, and so is a singlet where that lowers it. Each species has the spin that is lowest in ωB97M-V, which is the main method. ωB97M(2) is a double hybrid. Its second-order term can fail badly for a partly filled d shell, above all in the first row.", "CCSD(T)": "On restricted Hartree–Fock orbitals, in x2c-TZVPPall, plus MP2's change on going to x2c-QZVPPall with added diffuse functions. Hf to Hg instead have cc-pwCVTZ-PP and cc-pwCVQZ-PP, with core potentials. The valence is correlated, with any shells just under it, and the rest is frozen. It isn't extrapolated to a complete basis.", "thermal_terms": "An ideal gas at 1 bar, of rigid rotors with PBE0-D3(BJ)'s unscaled harmonic vibrations. The entropy of modes under about 100 cm⁻¹ is damped by Grimme's formula. Only one conformer counts, so entropies and free energies of floppy molecules are rough. All the methods share these terms, and the spin–orbit shift.", "charges_and_bond_orders": "Intrinsic charges and spin populations come from the DFT code's own form of intrinsic atomic orbitals, and bond orders are Wiberg–Mayer indices in similar orbitals.", "spin_orbit_coupling": "Its shift is that of self-consistent two-component PBE0, in a triple-zeta basis with spin–orbit core potentials on heavy atoms. A light degenerate radical has its first-order lowering instead, and a free F, Cl or Br atom has its hydride's shift plus that lowering (an atom's from the DFT code's built-in PBE atom)."}, "check_against_measurements": "This reaction counts as unchecked, as the check had too few cases like it. On 30 measured transition metals' bond enthalpies (nearly all to F, Cl or methyl, and none of them to Zr or Hf), ωB97M-V is off by a mean of 18 kJ/mol (4.8%), and passes the marks that were set beforehand.", "check_of_the_search": "Of 139 random reactions that were searched again, with 2.5 times the effort and other random starts, 0 of 263 species and 2 of 32 saddles came out over 4 kJ/mol lower. The largest fall in a barrier was 41 kJ/mol (13%). The reaction enthalpies moved by a mean of 0.1 kJ/mol (0.04%). That leaves out 1 whose repeat hadn't ended.", "products_less_reactants": {"enthalpy_at_298_K_kJ_per_mol": {"ωB97M-V": 399.4, "PBE0-D3(BJ)": 389.1, "r²SCAN-D4": 381.7, "ωB97M(2)": 410.3, "CCSD(T)": 410.6}, "agreement": "The 5 values agree on its sign. They span 29 kJ/mol, or 7% of ωB97M-V's.", "its_parts_kJ_per_mol": {"ωB97M-V electronic energy": 411.2, "spin–orbit shift": -0.5, "PBE0-D3(BJ) zero-point energy": -12.6, "heating to 298 K": 1.3}, "PBE0-D3(BJ)_entropy_at_298_K_J_per_mol_K": 177, "ωB97M-V_Gibbs_energy_at_1_bar_kJ_per_mol": {"298 K": 347, "500 K": 310, "700 K": 275}, "D3(BJ)_dispersion's_part_of_PBE0's_value_kJ_per_mol": 15.3}, "the_broken_bond_in_PBE0-D3(BJ)": {"ligand": "NMe2", "distances_Å": {"Hf–N": 1.97}, "bond_order": 1.11, "relaxed_force_constant_N_per_m": 378, "ligand's_intrinsic_charge_e": -0.2, "ligand's_Bader_charge_e": -0.48, "electronic_energy_to_part_the_unrelaxed_fragments_kJ_per_mol": 425, "their_relaxation_afterwards_kJ_per_mol": {"the rest": -22, "the ligand": -3}}, "ceilings_on_the_rate": {"method": "A rough ceiling, as no path was searched: the equilibrium constant, times the rate at which the two products would rejoin if every collision of hard spheres 5 Å across did so, and at most kT/h. A barrier to rejoining, a change of spin or the need to line up makes the real rate lower, perhaps by powers of ten. It's the forward rate alone, in the high-pressure limit, so a small molecule at a reactor's pressure can be far slower, and a surface far faster. The rates aren't checked against measurements, and an error of 10 kJ/mol changes one 8-fold at 300 °C. The methods share their entropies, whose error can be tenfold too, and isn't in the spread.", "200 °C": {"log10_of_the_rate_per_s": {"ωB97M-V": -25.0, "PBE0-D3(BJ)": -23.9, "r²SCAN-D4": -23.0, "ωB97M(2)": -26.2, "CCSD(T)": -26.2}, "spread_across_methods_in_powers_of_ten": 3.2, "in_ωB97M-V": {"set_by": "the products' parting", "ΔH_kJ_per_mol": 398, "log10_of_the_prefactor_of_exp(−ΔH/RT)_per_s": 18.9}}, "300 °C": {"log10_of_the_rate_per_s": {"ωB97M-V": -17.3, "PBE0-D3(BJ)": -16.4, "r²SCAN-D4": -15.7, "ωB97M(2)": -18.3, "CCSD(T)": -18.4}, "spread_across_methods_in_powers_of_ten": 2.6, "in_ωB97M-V": {"set_by": "the products' parting", "ΔH_kJ_per_mol": 396, "log10_of_the_prefactor_of_exp(−ΔH/RT)_per_s": 18.8}}, "400 °C": {"log10_of_the_rate_per_s": {"ωB97M-V": -12.0, "PBE0-D3(BJ)": -11.2, "r²SCAN-D4": -10.6, "ωB97M(2)": -12.8, "CCSD(T)": -12.8}, "spread_across_methods_in_powers_of_ten": 2.2, "in_ωB97M-V": {"set_by": "the products' parting", "ΔH_kJ_per_mol": 395, "log10_of_the_prefactor_of_exp(−ΔH/RT)_per_s": 18.7}}}, "species": [{"species": "HfCl3(NMe2)", "name": "trichloro(dimethylamido)hafnium", "formula": "C2H6Cl3HfN", "spin": "singlet", "starts_relaxed": {"by the learned potential": 16, "by DFT, until clearly higher": 1}, "in_PBE0-D3(BJ)": {"bonds_to_the_centre": [{"ligand": "Cl", "count": 2, "distances_Å": {"Hf–Cl": 2.333}, "bond_order": 0.98, "relaxed_force_constant_N_per_m": 235, "ligand's_intrinsic_charge_e": -0.37}, {"ligand": "Cl", "count": 1, "distances_Å": {"Hf–Cl": 2.323}, "bond_order": 1.04, "relaxed_force_constant_N_per_m": 242, "ligand's_intrinsic_charge_e": -0.34}, {"ligand": "NMe2", "count": 1, "distances_Å": {"Hf–N": 1.97}, "bond_order": 1.11, "relaxed_force_constant_N_per_m": 378, "ligand's_intrinsic_charge_e": -0.2}], "angles_degrees": {"Cl–Hf–Cl": [109, 113], "Cl–Hf–N": [107, 108]}, "centre's_charge_e": {"intrinsic": 1.27, "Bader": 2.42}, "dipole_moment_D": 3.27, "highest_filled_level_eV": -7.31, "orbital_gap_eV": 5.87, "zero_point_energy_kJ_per_mol": 223.6, "entropy_at_298_K_J_per_mol_K": 450, "strongest_harmonic_infrared_bands_[cm⁻¹,km/mol]": [[381, 170], [983, 112], [1200, 47], [3002, 108], [3069, 51]], "atoms_Å": "Hf 0.000 0.000 0.000; Cl -1.327 0.493 -1.855; Cl -0.293 1.649 1.625; Cl 2.234 -0.313 -0.557; C -0.050 -2.967 0.992; N -0.677 -1.688 0.757; C -2.071 -1.644 1.154; H 0.993 -2.947 0.677; H -0.561 -3.761 0.435; H -0.081 -3.230 2.056; H -2.507 -0.658 0.958; H -2.184 -1.840 2.227; H -2.665 -2.376 0.596"}}, {"species": "HfCl3", "name": "hafnium trichloride", "formula": "Cl3Hf", "spin": "doublet", "⟨S²⟩_in_ωB97M-V": 0.751, "starts_relaxed": {"by the learned potential": 16, "by DFT, until clearly higher": 5}, "in_PBE0-D3(BJ)": {"bonds_to_the_centre": [{"ligand": "Cl", "count": 3, "distances_Å": {"Hf–Cl": 2.307}, "bond_order": 1.06, "relaxed_force_constant_N_per_m": 251, "ligand's_intrinsic_charge_e": -0.33}], "angles_degrees": {"Cl–Hf–Cl": [120]}, "centre's_charge_e": {"intrinsic": 1.0, "Bader": 1.93}, "centre's_intrinsic_spin_population": 1.05, "dipole_moment_D": 0.0, "highest_filled_level_eV": -6.13, "orbital_gap_eV": 3.63, "zero_point_energy_kJ_per_mol": 8.3, "entropy_at_298_K_J_per_mol_K": 347, "strongest_harmonic_infrared_bands_[cm⁻¹,km/mol]": [[393, 173]], "atoms_Å": "Hf 0.000 0.000 0.000; Cl 0.525 -2.243 0.124; Cl -2.089 0.659 -0.722; Cl 1.567 1.585 0.594"}}, {"species": "NMe2", "name": "dimethylaminyl radical", "formula": "C2H6N", "smiles": "C[N]C", "spin": "doublet", "⟨S²⟩_in_ωB97M-V": 0.754}], "run_times": ["search over shapes, conformers and spins, with the learned potential OrbMol-v2, 3 runs (4 to 13 atoms): 11 to 40 s each on 4 vCPUs (AMD EPYC).", "PBE0-D3(BJ) relaxations and vibrations, in the DFT code (13 atoms): 247 s on 8 vCPUs (AMD EPYC).", "single points in four functionals, with PBE0's charges and bond orders, in the DFT code (13 atoms): 160 s on 8 vCPUs (AMD EPYC).", "PBE0-D3(BJ) relaxations and vibrations, in the DFT code, 2 runs (4 to 9 atoms): 16 to 500 s each on 4 vCPUs (AMD EPYC).", "single points in four functionals, with PBE0's charges and bond orders, in the DFT code, 2 runs (4 to 9 atoms): 31 to 69 s each on 4 vCPUs (AMD EPYC).", "PBE0 single points without and with spin–orbit coupling, in the DFT code (13 atoms): 18 s on 8 vCPUs (AMD EPYC).", "CCSD(T) in a triple-zeta basis, and MP2 in a quadruple-zeta one, in the DFT code (13 atoms): 296 s on 16 vCPUs (AMD EPYC).", "PBE0 single points without and with spin–orbit coupling, in the DFT code, 2 runs (4 to 9 atoms): 23 to 28 s each on 4 vCPUs (AMD EPYC).", "CCSD(T) in a triple-zeta basis, and MP2 in a quadruple-zeta one, in the DFT code, 2 runs (4 to 9 atoms): 28 to 118 s each on 8 vCPUs (AMD EPYC).", "PBE0-D3(BJ) single points of the two unrelaxed fragments, in the DFT code (4 atoms): 19 s on 4 vCPUs (AMD EPYC)."]}